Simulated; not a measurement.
{"formula": "Sr6Nb7O21", "space_group": "R-3", "property": "orbital make-up of the electronic states", "method": {"name": "r²SCAN, with Löwdin's projections of the states", "program": "our DFT code", "known_error": "In our tests on 61 crystals, our DFT code and VASP agreed within 0.05 eV on a centre and 1 point on a share nine times in ten, but another choice of orbitals often changes a share by 10 to 60% of itself, and typically moves a centre by 0.1 eV, or by 0.3 for an early metal's d and 0.7 for a metal's p."}, "notes": ["Our DFT code projects the states on free atoms' orbitals, made orthogonal by Löwdin's method, and our own script averages over energy, so counts and shares are approximate.", "A shell's centre is the mean energy of the middle 80% of its filled states, over all its element's atoms, and its marks are the means around their 10% and 90% points. Its count includes its share of the bonds, so a formally empty shell has one too.", "What a shell has below the lowest energy that is counted, as in the 2s bands of N, O and F, is left out, so its count can be short.", "Energies are from the Fermi level, and states are counted down to −12 eV. A shell may have gaps between its marks, so its centre is a mean and needn't be a level. Weight in a distant band can pull a mark far out, and the centre too.", "Densities of states are of both spins, and are converged to about 5%, except beside narrow peaks and in dips. Those at the Fermi level are averaged over about 0.1 eV, so beside a steep edge they take in its tail.", "The rest of the states lies in shells that aren't named, such as most elements' outer s, or in no orbital, as between the atoms. Most metals' empty p shells aren't projected on, so their neighbours' counts and shares take in part of that weight.", "The empty d shell of Sr is projected on for the shares, and not for the counts.", "The d shell of Sr is wide enough to take in part of the neighbours' states, so its weight at the Fermi level can be too high."], "structure": {"cell": {"a": 15.024, "c": 6.953}, "sites": [["Sr", "18f", 0.0463, 0.2347, 0.1708], ["Nb", "3a", 0, 0, 0], ["Nb", "18f", 0.0471, 0.2364, 0.6667], ["O", "9d", 0.5, 0, 0.5], ["O", "18f", 0.0255, 0.1224, 0.8411], ["O", "18f", 0.0247, 0.6205, 0.8292], ["O", "18f", 0.0745, 0.8533, 0.4977]], "relaxed_in": "r²SCAN", "starting_structure": "a calculated one from the Materials Project"}, "values": {"filled_shells": {"Nb 4d": {"electrons_per_atom": 2.8, "centre_eV": -5.87, "lower_mark_eV": -8.2, "upper_mark_eV": -0.4}, "O 2p": {"electrons_per_atom": 5.0, "centre_eV": -5.78, "lower_mark_eV": -7.8, "upper_mark_eV": -4.2}}, "states_at_the_fermi_level_per_eV_per_atom": 0.22, "mean_states_per_eV_per_atom_in_ranges_from_the_fermi_level": {"−1.5 to 0 eV": 0.098, "−0.3 to 0 eV": 0.19, "0 to 0.3 eV": 0.24, "0 to 1.5 eV": 0.37}, "shares_at_the_fermi_level_percent": {"Nb 4d": 83, "O 2p": 13, "Sr 4d": 3, "the rest": 2}, "states_at_the_fermi_level_per_eV_per_atom_of_its_element": {"Sr 4d": 0.034, "Nb 4d": 0.9, "O 2p": 0.045}}, "ground_state": {"method": "r²SCAN", "program": "our DFT code", "energy_above_hull_meV_per_atom": 4, "magnetic_order": "none"}, "notes_on_the_results": {"notes": ["Within 1.5 eV of the Fermi level the density of states, per eV and atom and averaged over about 0.1 eV, is highest (0.75) at the upper end of that range. Unaveraged, it is under 0.002, as in a gap or a very light band, from about −3.63 to −0.93 eV.", "The remaining notes are on the crystal's structure and ground state.", "The ground state's Fermi level lies about 0.9 eV above a gap of about 2.7 eV, with 5 electrons between them for every 34 atoms."]}, "run_times": {"this_property": ["Our DFT code, r²SCAN single point with density of states, 2 runs (34 atoms, 6×6×6 k-mesh, 11×11×11 k-mesh for the density of states): 2.5 min each on 16 vCPUs (AMD EPYC).", "Of these, the runs added for the analysis of the shells (methods run: r²SCAN) used 41 vCPU-minutes.", "Of these, the runs added for the analysis of the Fermi level (methods run: r²SCAN) used 41 vCPU-minutes.", "A calculation may also rest on runs that weren't added for it."]}}